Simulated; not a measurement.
{"formula": "Ba4SbPO", "space_group": "I4mm", "property": "electronic permittivity and Born charges", "method": {"name": "HSE06 perturbation theory, with the ions held, on the structure from r²SCAN+rVV10", "program": "dft", "known_error": "In our tests of HSE06 on 19 crystals without moments, the electronic permittivity was typically 2% from the measured one, and at worst 35% too low."}, "notes": ["The indices and the reflectance, at normal incidence, hold well below the gap and above the vibrations, and the polarisability is by Clausius and Mossotti's relation. A single permittivity is a mean over directions, and the single index and the reflectance follow from the mean electronic permittivity. The principal indices are listed lowest first, and the birefringence is their spread.", "Tensors have x along a and y in the plane of a and b, and a Born tensor is that of the atom at its site's listed position, with a row for each direction of the field. An element's sites are numbered in the structure's order.", "The structure's stability wasn't tested in HSE06.", "The values leave out spin–orbit coupling.", "The remaining notes are on the crystal's structure and ground state.", "Without spin–orbit coupling, a narrow gap in r²SCAN+rVV10 of a compound of Sb, Te, Hg or Tl can be too wide as well as too narrow.", "With spin–orbit coupling a gap in r²SCAN+rVV10 is usually too narrow, so it needn't be nearer the real one than the gap without."], "caution": "Some of these results are doubtful; see the notes after them.", "values": {"electronic_permittivity": 7.21, "refractive_index": 2.69, "principal_refractive_indices": [2.654, 2.702, 2.702], "birefringence": 0.048, "reflectance_below_the_gap": 0.209, "electronic_polarisability_Å3_per_formula_unit": 38.3, "electronic_permittivity_tensor": [[7.3, 0, 0], [0, 7.3, 0], [0, 0, 7.04]], "born_charges_e": [{"site": "Ba1", "mean": 2.65, "tensor": [[2.51, 0, 0], [0, 2.51, 0], [0, 0, 2.92]]}, {"site": "Ba2", "mean": 2.37, "tensor": [[2.42, 0, 0], [0, 2.42, 0], [0, 0, 2.26]]}, {"site": "Ba3", "mean": 2.6, "tensor": [[2.76, 0, 0], [0, 2.64, 0], [0, 0, 2.38]]}, {"site": "Sb", "mean": -3.4, "tensor": [[-3.49, 0, 0], [0, -3.49, 0], [0, 0, -3.22]]}, {"site": "P", "mean": -3.66, "tensor": [[-3.53, 0, 0], [0, -3.53, 0], [0, 0, -3.93]]}, {"site": "O", "mean": -3.15, "tensor": [[-3.33, 0, 0], [0, -3.33, 0], [0, 0, -2.79]]}]}, "structure": {"cell": {"a": 5.131, "c": 18.069}, "sites": [["Ba", "2a", 0, 0, 0], ["Ba", "2a", 0, 0, 0.3591], ["Ba", "4b", 0, 0.5, 0.1623], ["Sb", "2a", 0, 0, 0.8057], ["P", "2a", 0, 0, 0.536], ["O", "2a", 0, 0, 0.1414]], "relaxed_in": "r²SCAN+rVV10", "starting_structure": "a calculated one from the Alexandria database"}, "ground_state": {"method": "r²SCAN+rVV10", "program": "dft", "energy_above_hull_meV_per_atom": 2, "magnetic_order": "none"}, "notes_on_the_results": {"notes": ["Where the gap without exact exchange is narrow or closed, as it is here, HSE06's electronic permittivity can be far off."]}, "run_times": {"this_property": ["HSE06 single point (7 atoms, 36 k-points): 14 s on 16 vCPUs (AMD EPYC).", "HSE06 DFPT permittivity and Born charges with their ground state (7 atoms, 36 k-points, 864-point k-mesh for the field's response in a reduced basis, 2,048-point k-mesh for the sum of the electric susceptibility, 18-point k-mesh for the exact exchange in that response): 18 min on 32 vCPUs (AMD EPYC).", "Together these used 9.6 vCPU-hours."]}}